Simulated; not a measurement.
{"formula": "YSnO2N", "space_group": "P6_3cm", "property": "band gap under pressure", "method": {"name": "r²SCAN, from cells of slightly less and more volume with the shape and atoms relaxed, at 0 K", "program": "dft", "known_error": "In our tests of r²SCAN on nine mostly stiff crystals without moments, the gap's dE/d ln V was on average 1.0 eV from the measured one and its dE/dP 7 meV per GPa, though a soft crystal's error per GPa can be many times that."}, "notes": ["The slopes leave out spin–orbit coupling, which can change them.", "The remaining notes are on the crystal's structure and ground state.", "The gap in r²SCAN is typically 20 to 30% too narrow, by our tests."], "structure": {"cell": {"a": 6.196, "c": 12.369}, "sites": [["Y", "2a", 0, 0, 0], ["Y", "4b", "1/3", "2/3", 0.0381], ["Sn", "6c", 0.3335, 0, 0.2718], ["O", "6c", 0.3048, 0, 0.102], ["O", "6c", 0.3626, 0, 0.4396], ["N", "2a", 0, 0, 0.2996], ["N", "4b", "1/3", "2/3", 0.2469]], "relaxed_in": "r²SCAN", "starting_structure": "a calculated one from the Open Quantum Materials Database"}, "values": {"gap_slope_with_pressure_meV_per_GPa": 35.9, "gap_slope_with_log_volume_eV": -6.15, "least_direct_gap_slope_with_log_volume_eV": -6.88, "hydrostatic_bulk_modulus_GPa": 171}, "ground_state": {"method": "r²SCAN", "program": "dft", "energy_above_hull_meV_per_atom": 31, "band_gap_eV": 2.29, "band_gap_with_spin_orbit_eV": 2.29, "magnetic_order": "none"}, "notes_on_the_results": {"notes": ["With 2% less and more volume (steps of 0.02 in ln V), and the shape and atoms relaxed, the pressure changes by +3.57 and −3.27 GPa, which is a bulk modulus of 171 GPa. Each 1% of volume changes a by 0.34% and c by 0.31%.", "The r²SCAN gap changes by +124 meV when squeezed and by −122 meV when stretched, so dE/d ln V is −6.15 eV and dE/dP is 35.9 meV per GPa.", "The least direct gap changes by +139 meV when squeezed and by −136 meV when stretched, so its dE/d ln V is −6.88 eV and its dE/dP is 40.2 meV per GPa."]}, "run_times": {"this_property": ["r²SCAN relaxation in a fixed cell, 5 runs (30 atoms, 108 k-points): from 19 s (2 steps) to 42 s (5 steps) on 16 vCPUs (Intel Xeon), summing to 2.4 min.", "r²SCAN single point with band energies, 3 runs (30 atoms, 32 k-points, bands at 34 k-points): 18 to 23 s each on 16 vCPUs (Intel Xeon), summing to 62 s.", "Together these used 55 vCPU-minutes."]}}